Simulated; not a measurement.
{"material": "amorphous SiO₂/largely crystalline HfO₂ with an oxide layer of 75% La and 25% Ba", "family": "dipole layers between amorphous silica and largely crystalline hafnia", "design": {"dopant": "La", "codopant": "Ba", "share": 25}, "added_cations_1e14_per_cm2": {"Ba": 1.81, "La": 5.44}, "method": "Learned potentials made this structure. NEP89 quenched the two films, and PET-MAD relaxed them, and then, with every mass set to 25 u, melted the middle of the stack at 5000 K, held it at 3200 K for 4.5 ps, cooled it to 1400 K in 9 ps and then to 100 K, and relaxed it. r²SCAN at 500 eV (PAW, Γ point, dipole correction) then relaxed it for up to 12 steps, towards 0.12 eV/Å. Atoms tagged 0 stayed where the potentials put them, and those tagged 2 moved as one body. The undoped stacks' and crystalline oxides' values were calculated beforehand in the DFT code, with the same PAW files. A threshold shift is the vacuum step of a blank, which is the same stack with a layer of HfO₂, less this stack's.", "check_against_measurements": "This method missed its check: for six elements, differences between mean shifts were 0.32 V off, where 0.25 was allowed and predicting no change gives 0.44. That supports a large change's direction, and not its size. The other quantities are unchecked. No measured shift was compared for Ba.", "limits": "There is no silicon channel, gate metal or fixed charge, and the layer was put at the interface by hand. The potentials have no explicit long-range electrostatics. PET-MAD's energies favour large dipoles more than r²SCAN's do, so it probably exaggerates differences between layers. The slab's free faces can set its gap. The melt's height is fixed by an assumed volume for each oxide, which the added thickness mostly repeats.", "note": "This is one small glass. Its step scatters from glass to glass by 0.6 to 1.2 V, depending on the layer, so only the mean of many is a prediction. A state's shares are as the DFT code divides it among the atoms, and another division would give other shares.", "zero_of_the_shifts": "The blank only adds HfO₂ to HfO₂, which should shift nothing, yet its vacuum step lies 0.26 ± 0.05 V from that of the stack with no layer, for an unknown cause. So the zero of these shifts is unsure by about that much, and those from the blank were mostly more negative than the measured ones.", "threshold_shift_of_all_cells_V": {"mean": -0.888, "standard_error": 0.074, "cells": 128, "mean_from_the_stack_with_no_layer": -0.624}, "r2SCAN": {"vacuum_step_hafnia_less_silica_eV": 0.179, "slab_gap_eV": 3.711, "highest_filled_state_shares": {"O": 0.95, "Si": 0.01, "Hf": 0.04, "La": 0.0, "Ba": 0.0}, "lowest_empty_state_shares": {"O": 0.61, "Si": 0.37, "Hf": 0.0, "La": 0.01, "Ba": 0.0}, "threshold_shift_V": -1.797, "largest_force_left_eV_per_angstrom": 0.069, "dopants": {"Ba": {"effective_coordination_number": 5.68, "oxygen_bond_angstrom": 2.693, "share_of_its_oxygens_on_Si": 0.77, "share_of_its_oxygens_on_Hf": 0.31}, "La": {"effective_coordination_number": 5.53, "oxygen_bond_angstrom": 2.452, "share_of_its_oxygens_on_Si": 0.33, "share_of_its_oxygens_on_Hf": 0.71}}, "Si_O_Si_bridges": 42, "oxygens_on_one_Si": 12, "O_O_bonds": 0}, "structure_from_the_learned_potentials": {"cell_angstrom": [10.5, 10.5, 30.0], "elements": "O O O O O O Si Si O Si Si O Si Si O O O Si O O O O O Si O Si O O O O O O Si O O Si Si Si O Si O O O O Si O O O Si O O Si Si Si O Si O O O Si O Si O O O Si O O O Si O O O Hf O Hf O O Hf O O O O O Hf Hf O O O O O O Hf O Hf O O O O Hf O O O O O O Hf Hf Hf Hf O O Hf O O O Hf Hf O O O Hf O O O Hf Hf Hf O Hf O O O Hf Hf O O Hf O O O O O Hf La O La O O O O La La O Ba Ba O O La La O O O", "tags": "0100101101011100000011111000011001011101100101010000111000100011111111112112211222121222121121121111222111121211222221222121222221211211121121111111111111111111111", "positions_angstrom": [[6.141, 8.973, 7.573], [8.738, 5.562, 12.515], [9.391, 1.949, 9.332], [10.166, 5.298, 6.526], [0.854, 7.609, 10.03], [6.963, 2.756, 8.685], [8.339, 3.212, 9.451], [9.305, 9.334, 12.33], [1.742, 6.793, 5.754], [4.226, 8.724, 10.781], [8.683, 5.002, 7.133], [8.928, 0.181, 11.42], [9.128, 4.028, 12.204], [3.247, 8.027, 17.924], [5.403, 3.307, 6.727], [3.148, 7.397, 7.931], [1.824, 9.548, 8.256], [3.17, 6.574, 6.527], [3.683, 3.306, 8.705], [4.172, 9.455, 9.322], [4.066, 8.168, 13.992], [6.476, 9.612, 14.112], [8.438, 8.068, 11.814], [3.518, 3.663, 10.293], [4.596, 7.154, 10.54], [0.199, 6.823, 6.277], [8.494, 9.266, 6.849], [4.538, 7.1, 5.798], [6.724, 8.22, 5.277], [3.235, 2.42, 11.312], [1.726, 1.684, 13.591], [7.877, 6.436, 6.911], [0.592, 8.653, 8.843], [2.29, 4.732, 10.377], [10.077, 9.801, 9.326], [9.034, 0.41, 9.791], [1.375, 7.895, 11.504], [4.411, 1.572, 15.029], [7.638, 0.006, 9.087], [7.622, 6.667, 12.104], [5.916, 1.594, 15.625], [3.407, 5.007, 6.778], [8.854, 4.558, 8.706], [0.092, 4.175, 11.52], [5.357, 8.448, 6.216], [9.152, 3.053, 13.457], [4.016, 9.436, 6.558], [2.312, 4.187, 12.957], [8.147, 7.855, 6.067], [7.968, 3.675, 6.447], [6.979, 1.038, 6.74], [7.304, 10.127, 7.56], [2.825, 2.598, 12.916], [5.443, 5.826, 10.165], [9.121, 9.802, 13.844], [4.506, 4.257, 7.694], [0.11, 7.644, 7.679], [5.345, 5.358, 8.607], [5.121, 9.485, 11.888], [3.329, 9.028, 8.006], [9.567, 7.525, 5.299], [6.842, 2.643, 7.075], [8.116, 3.432, 11.042], [0.38, 8.891, 12.288], [2.742, 8.711, 11.449], [4.988, 9.385, 13.568], [4.794, 4.514, 10.926], [1.276, 4.582, 16.062], [6.928, 6.134, 10.711], [1.478, 4.916, 11.761], [3.103, 6.769, 16.921], [1.463, 6.468, 12.264], [10.346, 3.611, 24.721], [6.736, 5.369, 17.283], [3.148, 9.496, 17.214], [10.344, 10.302, 23.195], [5.094, 9.183, 22.908], [6.898, 5.247, 21.128], [1.646, 9.268, 20.559], [5.093, 6.461, 22.709], [5.095, 3.932, 22.899], [6.842, 3.612, 24.718], [3.349, 5.14, 21.041], [8.594, 9.187, 22.903], [5.097, 0.948, 20.388], [6.844, 5.05, 23.189], [10.346, 6.418, 24.661], [10.342, 1.168, 24.672], [8.801, 0.929, 18.61], [1.593, 9.182, 22.904], [10.463, 5.166, 21.113], [0.152, 7.78, 20.775], [1.593, 7.709, 24.292], [6.858, 10.332, 21.043], [4.936, 6.588, 20.506], [8.595, 3.936, 22.906], [7.831, 9.828, 16.92], [1.89, 7.861, 18.903], [1.084, 10.345, 18.952], [7.275, 1.409, 17.286], [5.102, 1.21, 22.711], [8.594, 6.464, 22.706], [3.341, 8.858, 24.723], [9.306, 2.785, 20.425], [8.428, 5.767, 16.184], [3.702, 1.807, 19.176], [7.718, 3.893, 19.926], [1.594, 2.462, 24.297], [8.712, 7.003, 20.557], [5.093, 7.711, 24.295], [7.3, 3.396, 17.961], [6.74, 7.658, 20.324], [10.346, 5.048, 23.189], [3.344, 6.415, 24.664], [1.598, 6.459, 22.706], [10.342, 8.859, 24.72], [3.344, 10.296, 23.194], [6.691, 8.804, 18.584], [6.843, 6.418, 24.664], [6.844, 8.86, 24.721], [8.595, 1.216, 22.712], [9.879, 9.851, 17.67], [1.596, 3.929, 22.902], [6.633, 2.3, 20.43], [3.345, 3.609, 24.72], [3.345, 5.048, 23.19], [8.593, 7.714, 24.291], [5.096, 2.464, 24.294], [3.346, 1.167, 24.664], [8.574, 0.872, 20.622], [1.59, 1.209, 22.714], [3.136, 7.72, 21.005], [3.346, 10.403, 21.038], [6.844, 10.302, 23.196], [2.43, 0.902, 17.807], [8.579, 5.668, 19.05], [5.361, 5.374, 18.903], [8.594, 2.464, 24.298], [10.156, 8.271, 16.452], [10.316, 10.464, 21.118], [6.848, 1.169, 24.672], [5.932, 0.242, 18.578], [0.691, 0.436, 16.484], [1.667, 6.322, 20.566], [1.122, 3.042, 20.302], [8.746, 8.607, 19.108], [7.672, 1.205, 13.868], [4.144, 0.195, 14.182], [4.222, 2.694, 13.811], [5.292, 4.757, 16.155], [6.573, 7.439, 17.147], [0.015, 6.056, 17.277], [0.375, 2.592, 15.462], [4.613, 8.053, 18.882], [4.412, 5.72, 14.014], [1.782, 9.29, 14.798], [3.3, 1.867, 16.16], [6.661, 6.837, 13.349], [7.917, 7.983, 15.272], [3.3, 4.414, 17.5], [1.541, 5.083, 18.976], [8.608, 1.739, 15.838], [1.352, 2.573, 18.062]]}, "structure_after_r2SCAN": {"cell_angstrom": [10.5, 10.5, 30.0], "elements": "O O O O O O Si Si O Si Si O Si Si O O O Si O O O O O Si O Si O O O O O O Si O O Si Si Si O Si O O O O Si O O O Si O O Si Si Si O Si O O O Si O Si O O O Si O O O Si O O O Hf O Hf O O Hf O O O O O Hf Hf O O O O O O Hf O Hf O O O O Hf O O O O O O Hf Hf Hf Hf O O Hf O O O Hf Hf O O O Hf O O O Hf Hf Hf O Hf O O O Hf Hf O O Hf O O O O O Hf La O La O O O O La La O Ba Ba O O La La O O O", "tags": "0100101101011100000011111000011001011101100101010000111000100011111111112112211222121222121121121111222111121211222221222121222221211211121121111111111111111111111", "positions_angstrom": [[6.141, 8.973, 7.573], [8.63, 5.586, 12.545], [9.391, 1.949, 9.332], [10.166, 5.298, 6.526], [0.821, 7.593, 10.016], [6.963, 2.756, 8.685], [8.336, 3.213, 9.457], [9.223, 9.343, 12.337], [1.742, 6.793, 5.754], [4.173, 8.731, 10.785], [8.683, 5.002, 7.133], [8.889, 0.182, 11.409], [9.063, 4.072, 12.198], [3.075, 8.031, 17.839], [5.403, 3.307, 6.727], [3.148, 7.397, 7.931], [1.824, 9.548, 8.256], [3.17, 6.574, 6.527], [3.683, 3.306, 8.705], [4.172, 9.455, 9.322], [3.921, 8.236, 13.923], [6.365, 9.641, 14.101], [8.325, 8.09, 11.852], [3.471, 3.677, 10.287], [4.524, 7.157, 10.538], [0.199, 6.823, 6.277], [8.494, 9.266, 6.849], [4.538, 7.1, 5.798], [6.724, 8.22, 5.277], [3.16, 2.434, 11.289], [1.625, 1.699, 13.54], [7.877, 6.436, 6.911], [0.592, 8.653, 8.843], [2.244, 4.754, 10.347], [10.077, 9.801, 9.326], [9.034, 0.411, 9.793], [1.322, 7.916, 11.492], [4.293, 1.616, 14.994], [7.638, 0.006, 9.087], [7.507, 6.682, 12.123], [5.794, 1.634, 15.592], [3.407, 5.007, 6.778], [8.854, 4.558, 8.706], [0.008, 4.265, 11.479], [5.357, 8.448, 6.216], [9.101, 3.076, 13.433], [4.016, 9.436, 6.558], [2.222, 4.205, 12.922], [8.147, 7.855, 6.067], [7.968, 3.675, 6.447], [6.979, 1.038, 6.74], [7.304, 10.127, 7.56], [2.729, 2.62, 12.886], [5.39, 5.836, 10.174], [9.043, 9.824, 13.843], [4.506, 4.257, 7.694], [0.11, 7.644, 7.679], [5.345, 5.358, 8.607], [5.055, 9.525, 11.867], [3.329, 9.028, 8.006], [9.567, 7.525, 5.299], [6.842, 2.643, 7.075], [8.067, 3.455, 11.03], [0.291, 8.885, 12.259], [2.667, 8.76, 11.399], [4.881, 9.435, 13.541], [4.744, 4.524, 10.92], [1.17, 4.611, 16.007], [6.875, 6.167, 10.696], [1.421, 4.954, 11.725], [2.968, 6.778, 16.824], [1.432, 6.498, 12.257], [10.14, 3.642, 24.647], [6.625, 5.379, 17.269], [2.973, 9.507, 17.136], [10.138, 10.332, 23.122], [4.888, 9.214, 22.834], [6.708, 5.276, 21.056], [1.464, 9.272, 20.498], [4.888, 6.492, 22.635], [4.889, 3.962, 22.825], [6.636, 3.643, 24.645], [3.152, 5.148, 20.964], [8.388, 9.217, 22.829], [4.918, 0.999, 20.337], [6.638, 5.081, 23.115], [10.14, 6.448, 24.587], [10.136, 1.199, 24.599], [8.638, 0.931, 18.563], [1.387, 9.212, 22.83], [10.249, 5.175, 21.028], [-0.037, 7.788, 20.686], [1.387, 7.74, 24.219], [6.645, 10.36, 20.964], [4.756, 6.611, 20.439], [8.389, 3.967, 22.833], [7.669, 9.848, 16.87], [1.714, 7.849, 18.808], [0.919, 10.351, 18.889], [7.112, 1.442, 17.267], [4.896, 1.241, 22.638], [8.388, 6.495, 22.632], [3.135, 8.888, 24.649], [9.156, 2.758, 20.37], [8.294, 5.775, 16.143], [3.506, 1.875, 19.119], [7.585, 3.903, 19.916], [1.388, 2.493, 24.224], [8.519, 7.025, 20.483], [4.887, 7.741, 24.222], [7.166, 3.4, 17.955], [6.546, 7.69, 20.255], [10.14, 5.079, 23.116], [3.139, 6.446, 24.591], [1.392, 6.489, 22.633], [10.136, 8.89, 24.646], [3.138, 10.326, 23.121], [6.504, 8.828, 18.516], [6.637, 6.449, 24.59], [6.638, 8.89, 24.648], [8.389, 1.247, 22.638], [9.708, 9.873, 17.607], [1.39, 3.96, 22.829], [6.444, 2.344, 20.379], [3.139, 3.64, 24.646], [3.139, 5.078, 23.116], [8.387, 7.745, 24.217], [4.89, 2.495, 24.22], [3.141, 1.198, 24.59], [8.396, 0.867, 20.569], [1.384, 1.24, 22.641], [2.936, 7.731, 20.928], [3.147, 10.438, 20.952], [6.638, 10.332, 23.123], [2.266, 0.902, 17.758], [8.367, 5.682, 18.976], [5.162, 5.392, 18.845], [8.388, 2.494, 24.224], [10.011, 8.294, 16.391], [10.128, 10.476, 21.045], [6.642, 1.2, 24.598], [5.753, 0.287, 18.508], [0.543, 0.449, 16.43], [1.47, 6.326, 20.496], [0.965, 3.028, 20.246], [8.561, 8.627, 19.046], [7.576, 1.239, 13.881], [4.045, 0.252, 14.129], [4.114, 2.744, 13.79], [5.197, 4.702, 16.154], [6.414, 7.442, 17.092], [-0.082, 6.085, 17.21], [0.272, 2.624, 15.442], [4.433, 8.075, 18.804], [4.203, 5.799, 14.155], [1.645, 9.373, 14.745], [3.169, 1.876, 16.12], [6.496, 6.832, 13.328], [7.782, 7.986, 15.259], [3.196, 4.382, 17.523], [1.366, 5.07, 18.916], [8.474, 1.76, 15.825], [1.175, 2.57, 17.968]]}, "run_times": ["melt and quench of 2 cells with the learned potential PET-MAD, 64 runs (163 atoms): 2,052 to 6,384 s each on 4 vCPUs (AMD EPYC, Intel Xeon).", "r²SCAN relaxation, 128 runs (163 atoms): 150 to 1,364 s each on 16 vCPUs (AMD EPYC, Intel Xeon).", "HSE06 single point, 4 runs (163 atoms): 572 to 714 s each on 16 vCPUs (AMD EPYC)."]}